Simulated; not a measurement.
{"series": "A molecule breaks one of a surface atom's bonds (the etchant: HF; the surface: α-cristobalite SiO₂(101) with 4.9 single silanols per nm²; the site: 1; the bond: to *O (a back bond); the atom's end groups: F₂; the atom's bonds to the solid: 2; the earlier steps: 1 × HF; the reacting element: Sn)", "what_changes": "the proton's relay", "about": "These values are gathered from the members' own records, and the series may have further members that aren't given here. A pair of members is compared in the methods that have both. The methods disagree on it if two put it in opposite orders, each by more than any stated margin, and it's otherwise too close to tell if one is within that margin. Signs are counted likewise. A percentage is null where the mean size is within the margin. Agreement between methods doesn't show that they're right.", "quantities": [{"quantity": "the adsorption energy, in eV"}, {"quantity": "the reaction energy, in eV", "methods_and_checks": ["Plane-wave PAW DFT on slabs in VASP 6.6.1, with no zero-point terms. A learned potential proposed the structures, r²SCAN+rVV10 converged them, and any other method is a single point on those. Where 17 saddles from the same search were set against experiments, mostly for small molecules on silicon and metals, r²SCAN+rVV10's energy from the gas was off by 0.38 eV on average (70% of their mean size), and too low in 16. Against seven measured activation energies of eliminations from silanes, halodisilanes and germanes in the gas, r²SCAN+rVV10 with zero-point terms was off by 0.18 eV on average (8%), and missed our mark on the changes between like reactions (0.28 eV off, or about 100% of their mean size). On those molecules ωB97M-V (7%) and CCSD(T) (5%) met our marks. The highest step of one atom's removal didn't predict the measured activation energies of eight whole etches of Si and SiO₂, and missed our mark. Three of those, all by halogens or their atoms, had a stage for which no path to a stable product was found, and the other five were off by 0.8 eV on average (about 80%). These checks, and any counts of repeated searches, are from calculations in our DFT code, another code. The quickest 26 of 28 steps that were searched afresh in both codes had the same sort of outcome, though in one a search found only a part of the path. Their r²SCAN+rVV10 barriers and other energies differed by a mean 0.018 eV (under 2%), and by at most 0.05 eV but for two reaction energies (0.13 and 0.28 eV), whose searches probably found different products. The other 2 weren't compared. RPBE has no dispersion term, so can put a state that dispersion binds, as it does a large adsorbed molecule, far too high. The methods' agreement is therefore also counted without it. A relay comes back unchanged, so it can't change this energy. Any differences here only show which forms of the surface and the product each case's search found."], "members": [{"member": "H₂O", "note": "Its own record lists a doubt. The bond may stay as a dative one, so this is an addition across it.", "r²SCAN+rVV10": -0.89, "HSE06-D3(BJ)": -0.7, "rev-vdW-DF2": -0.72, "RPBE": -0.45}, {"member": "none", "note": "The bond may stay as a dative one, so this is an addition across it. It's to the lowest product found, which is at another bond or site than the path. The path's own is -0.81 eV in r²SCAN+rVV10.", "r²SCAN+rVV10": -0.91, "HSE06-D3(BJ)": -0.71, "rev-vdW-DF2": -0.74, "RPBE": -0.47}], "agreement": {"margin": 0.03, "all methods but RPBE": {"on_each_member's_sign": {"agree": 2, "disagree": 0}, "on_each_pair's_order": {"agree": 0, "disagree": 0, "too_close_to_tell": 1}}, "all methods": {"on_each_member's_sign": {"agree": 2, "disagree": 0}, "on_each_pair's_order": {"agree": 0, "disagree": 0, "too_close_to_tell": 1}}, "HSE06-D3(BJ) against r²SCAN+rVV10": {"on_each_member's_sign": {"agree": 2, "disagree": 0}, "on_each_pair's_order": {"agree": 0, "disagree": 0, "too_close_to_tell": 1}, "mean_difference": 0.195, "mean_absolute_difference_as_percent_of_the_mean_size": 21.7, "mean_absolute_difference_in_changes_between_members_as_percent_of_their_mean_size": null}, "rev-vdW-DF2 against r²SCAN+rVV10": {"on_each_member's_sign": {"agree": 2, "disagree": 0}, "on_each_pair's_order": {"agree": 0, "disagree": 0, "too_close_to_tell": 1}, "mean_difference": 0.17, "mean_absolute_difference_as_percent_of_the_mean_size": 18.9, "mean_absolute_difference_in_changes_between_members_as_percent_of_their_mean_size": null}, "RPBE against r²SCAN+rVV10": {"on_each_member's_sign": {"agree": 2, "disagree": 0}, "on_each_pair's_order": {"agree": 0, "disagree": 0, "too_close_to_tell": 1}, "mean_difference": 0.44, "mean_absolute_difference_as_percent_of_the_mean_size": 48.9, "mean_absolute_difference_in_changes_between_members_as_percent_of_their_mean_size": null}}}]}